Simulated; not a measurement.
{"formula": "Ru4ZnSi3", "space_group": "P4/mmm", "property": "plasma frequency and Fermi velocity", "method": {"name": "r²SCAN", "program": "The DFT code and BoltzTraP2 26.3.1", "known_error": "In our tests on 28 metals, its plasma frequencies missed the measured ones by 13% in the median and were mostly too high, most of all in the magnets Fe and FeSn, at 1.7 and 2.6 times the measured."}, "notes": ["BoltzTraP2 interpolated the bands from 468 irreducible k-points. The sums over the Fermi surface are at 300 K, without spin–orbit coupling. The plasma frequency is Drude's, unscreened. All electrons are taken to have one mean free path λ, which isn't calculated. Correlations that make electrons heavier are left out."], "structure": {"cell": {"a": 4.128, "c": 5.869}, "sites": [["Ru", "4i", 0, 0.5, 0.2585], ["Zn", "1a", 0, 0, 0], ["Si", "1b", 0, 0, 0.5], ["Si", "1c", 0.5, 0.5, 0], ["Si", "1d", 0.5, 0.5, 0.5]], "relaxed_in": "r²SCAN", "starting_structure": "a calculated one from the Alexandria database"}, "values": {"plasma_frequency_eV": 6.19, "rms_fermi_velocity_1e5_m_per_s": 6.29, "resistivity_times_mean_free_path_1e-16_ohm_m2": 9.72, "lowest_plasma_frequency_eV": 5.97, "highest_plasma_frequency_eV": 6.3, "resistivity_times_mean_free_path_along_best_axis_1e-16_ohm_m2": 9.48, "resistivity_times_mean_free_path_along_worst_axis_1e-16_ohm_m2": 10.2}, "ground_state": {"method": "r²SCAN", "program": "dft", "energy_above_hull_meV_per_atom": 7, "magnetic_order": "none"}, "notes_on_the_results": {"notes": ["The plasma frequency is 6.30 eV in the ab plane and 5.97 along c, with a root mean square of 6.19. On their own k-mesh, these sums have 0.46 states per eV and atom at the Fermi level.", "The resistivity times λ is 9.48 × 10⁻¹⁶ Ω m² in the ab plane and 10.2 along c, with a harmonic mean of 9.72."]}, "run_times": {"this_property": ["r²SCAN single point with band energies, 2 runs (8 atoms, 490 k-points): 11 s (bands at 189 k-points) and 14 s (bands at 84 k-points) on 4 vCPUs (AMD EPYC).", "r²SCAN single point with band energies, 3 runs (8 atoms, 490 k-points): from 10 s (bands at 468 k-points) to 11 s (bands at 320 k-points) on 16 vCPUs (AMD EPYC), summing to 31 s.", "BoltzTraP2, band interpolation and Boltzmann transport, 3 runs (8 atoms, 7 bands): from 12 s (84 irreducible k-points) to 14 s (468 irreducible k-points) on 4 vCPUs (Intel Xeon), summing to 40 s.", "Together these used 13 vCPU-minutes."]}}